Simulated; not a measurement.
{"formula": "PrFe4As12", "space_group": "Im-3", "property": "magnetic ordering temperature, exchange couplings and magnons", "method": {"name": "r²SCAN linear response, with a classical Monte Carlo", "program": "Our DFT code and UppASD 6.0.2"}, "notes": ["The spins are turned slightly, with all the electrons free to relax, and the energy is mapped on E = −Σ J e·e over pairs of unit vectors, so a positive J favours parallel spins.", "The Curie–Weiss temperature is much rougher than an ordering temperature, and can have the wrong sign where couplings compete.", "A coupling's neighbours are the number of such pairs that an atom of its first site has, on average.", "The remaining notes are on the crystal's structure and ground state.", "Pr is calculated as trivalent, with its 4f electrons held in the core, so their moment and levels are left out. Its PAW file is pslibrary's, regenerated with an added f projector that was set by agreement with VASP."], "caution": "Some of these results are doubtful; see the notes after them.", "structure": {"cell": {"a": 8.305}, "sites": [["Pr", "2a", 0, 0, 0], ["Fe", "8c", 0.25, 0.25, 0.25], ["As", "24g", 0, 0.155, 0.344]], "relaxed_in": "r²SCAN", "starting_structure": "a calculated one from the Materials Project"}, "values": {"curie_temperature_without_4f_moments_K": 44, "mean_field_temperature_without_4f_moments_K": 48, "curie_weiss_temperature_without_4f_moments_K": 48, "model_keeps_the_order": true, "magnon_bandwidth_meV": 159, "mean_spins_with_what_they_induce_μB": {"Fe": 0.23}, "chief_couplings": [{"pair": "Fe–Fe", "distance_Å": 4.15, "neighbours": 6, "J_meV": 0.3}, {"pair": "Fe–Fe", "distance_Å": 5.87, "neighbours": 6, "J_meV": 0.76}, {"pair": "Fe–Fe", "distance_Å": 5.87, "neighbours": 6, "J_meV": -0.1}, {"pair": "Fe–Fe", "distance_Å": 7.19, "neighbours": 2, "J_meV": -0.32}, {"pair": "Fe–Fe", "distance_Å": 7.19, "neighbours": 6, "J_meV": 0.3}, {"pair": "Fe–Fe", "distance_Å": 8.3, "neighbours": 6, "J_meV": 0.33}, {"pair": "Fe–Fe", "distance_Å": 9.29, "neighbours": 12, "J_meV": 0.07}, {"pair": "Fe–Fe", "distance_Å": 9.29, "neighbours": 12, "J_meV": 0.0}, {"pair": "Fe–Fe", "distance_Å": 11.74, "neighbours": 6, "J_meV": 0.13}, {"pair": "Fe–Fe", "distance_Å": 11.74, "neighbours": 6, "J_meV": 0.01}]}, "measured": ["The measured magnetic order is ferromagnetic, at 2 K, by magnetisation, on a single crystal (Sayles et al., Physical Review B, 2008). The calculation holds the 4f electrons of Pr in the core, and so leaves out their moments.", "The measured Curie temperature is 18 K, by magnetisation and heat capacity, on single crystals (Sayles et al., Physical Review B, 2008). The calculation holds the 4f electrons of Pr in the core, and so leaves out their moments.", "A real order can be non-collinear, or repeat over a longer distance than any of the few arrangements that are calculated."], "ground_state": {"method": "r²SCAN", "program": "our DFT code", "energy_above_hull_meV_per_atom": 0, "magnetic_order_without_4f_moments": "ferromagnetic", "kind_of_order_is_decided_in_this_method": false}, "notes_on_the_results": {"notes": ["In this calculation it is a metal. The moment on Pr (0.13 μB) counts as induced, and not as a spin. Induced moments are by Hirshfeld's partitioning. The 4f spins of Pr are left out, since those electrons are held in the core. So these results are for the other spins alone. In the real crystal the 4f spins couple to those, which can change the order, its temperature and its magnons, most where the other spins' own couplings are weak.", "All of one atom's couplings add up to: Fe +12.3 meV. The model fades them out between 12 and 24 Å, and each sum is of the faded ones, though the chief couplings are given whole.", "In the model this order is stable against every small turn, so no spiral, canting or other order lies lower.", "Moments this small change their size as they turn, which the model leaves out, so the temperatures may be wrong by a factor of two or more.", "The magnons are from linear spin-wave theory without anisotropy, and the stiffness D of ħω = Dq² is 1280 meV Å². That is an exchange stiffness A of 1.7 pJ/m. But the long waves depend too much on distant couplings for that to be given as a value. The higher magnons would be broadened by the electrons' spin flips. The model holds these small moments at a fixed size, so its magnons may be far off.", "The response is on a k-mesh of 343 points, with a smearing of 0.1 eV.", "A metal's distant couplings converge slowly. In our test on 142 metals of up to 16 atoms, by the force theorem, a k-mesh 1.5 times as fine, with the couplings faded out by 36 Å, changed the mean-field temperature by a median 1%. It changed those stiffnesses and magnon speeds that we would give as values by a median 3%, and one in ten by over 14%, and it reversed the order's stability against small turns in 9 of the metals.", "The remaining notes are on the crystal's structure and ground state.", "The magnetic order is undecided, since the lowest states are too close to rank with confidence. DFT often gives a metal weak moments, outside its 4f shells, that the real one lacks, so this one's may not be real. In the real crystal, ordered 4f spins can induce such weak moments, and set their order."]}, "run_times": {"this_property": ["Our DFT code, r²SCAN single point (17 atoms, 4×4×4 k-mesh, spin-polarised, light settings): 13 s on 4 vCPUs (AMD EPYC).", "Our DFT code, r²SCAN single point with exchange couplings (17 atoms, 7×7×7 k-mesh, spin-polarised): 4.5 min on 16 vCPUs (Intel Xeon).", "UppASD, classical Heisenberg Monte Carlo temperature scan with the model's ground state and spin waves (4 spins and 1,596 couplings per cell, supercells of some thousands of spins): 4.7 min on 2 vCPUs (AMD EPYC).", "Together these used 82 vCPU-minutes."]}}